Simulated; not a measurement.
{"formula": "CaPd5As2", "space_group": "Immm", "property": "orbital make-up of the electronic states", "method": {"name": "r²SCAN, with Löwdin's projections of the states", "program": "our DFT code", "known_error": "In our tests on 61 crystals, our DFT code and VASP agreed within 0.05 eV on a centre and 1 point on a share nine times in ten, but another choice of orbitals often changes a share by 10 to 60% of itself, and typically moves a centre by 0.1 eV, or by 0.3 for an early metal's d and 0.7 for a metal's p."}, "notes": ["Our DFT code projects the states on free atoms' orbitals, made orthogonal by Löwdin's method, and our own script averages over energy, so counts and shares are approximate.", "A shell's centre is the mean energy of the middle 80% of its filled states, over all its element's atoms, and its marks are the means around their 10% and 90% points. Its count includes its share of the bonds, so a formally empty shell has one too.", "Energies are from the Fermi level, and states are counted down to −12 eV, or −17 for As 4s and As 4p. A shell may have gaps between its marks, so its centre is a mean and needn't be a level. Weight in a distant band can pull a mark far out, and the centre too.", "Densities of states are of both spins, and are converged to about 5%, except beside narrow peaks and in dips. Those at the Fermi level are averaged over about 0.1 eV, so beside a steep edge they take in its tail.", "The rest of the states lies in shells that aren't named, such as most elements' outer s, or in no orbital, as between the atoms. Most metals' empty p shells aren't projected on, so their neighbours' counts and shares take in part of that weight.", "The empty d shell of Ca is projected on for the shares, and not for the counts.", "The d shell of Ca is wide enough to take in part of the neighbours' states, so its weight at the Fermi level can be too high."], "structure": {"cell": {"a": 4.053, "b": 7.219, "c": 9.563}, "sites": [["Ca", "2a", 0, 0, 0], ["Pd", "2d", 0.5, 0, 0.5], ["Pd", "8l", 0, 0.1929, 0.3501], ["As", "4j", 0.5, 0, 0.2472]], "relaxed_in": "r²SCAN", "starting_structure": "a calculated one from the Alexandria database"}, "values": {"filled_shells": {"Pd 4d": {"electrons_per_atom": 9.2, "centre_eV": -3.11, "lower_mark_eV": -5.1, "upper_mark_eV": -1.4}, "As 4s": {"electrons_per_atom": 1.6, "centre_eV": -12.05, "lower_mark_eV": -12.8, "upper_mark_eV": -5.1}, "As 4p": {"electrons_per_atom": 3.7, "centre_eV": -4.53, "lower_mark_eV": -6.3, "upper_mark_eV": -0.7}}, "states_at_the_fermi_level_per_eV_per_atom": 0.64, "mean_states_per_eV_per_atom_in_ranges_from_the_fermi_level": {"−1.5 to 0 eV": 0.54, "−0.3 to 0 eV": 0.53, "0 to 0.3 eV": 0.53, "0 to 1.5 eV": 0.4}, "shares_at_the_fermi_level_percent": {"Pd 4d": 51, "As 4p": 30, "Ca 3d": 6, "As 4s": 1, "the rest": 12}, "states_at_the_fermi_level_per_eV_per_atom_of_its_element": {"Ca 3d": 0.33, "Pd 4d": 0.52, "As 4s": 0.03, "As 4p": 0.76}}, "ground_state": {"method": "r²SCAN", "program": "our DFT code", "energy_above_hull_meV_per_atom": 33, "magnetic_order": "none"}, "notes_on_the_results": {"notes": ["Within 1.5 eV of the Fermi level the density of states, per eV and atom and averaged over about 0.1 eV, is highest (0.96) at the lower end of that range. Within 1.5 eV of the Fermi level it is lowest (0.29) at +1.45 eV."]}, "run_times": {"this_property": ["Our DFT code, r²SCAN single point with density of states, 2 runs (8 atoms, 10×10×10 k-mesh, 19×19×19 k-mesh for the density of states): 55 to 57 s each on 16 vCPUs (AMD EPYC).", "Of these, the runs added for the analysis of the shells (methods run: r²SCAN) used 15 vCPU-minutes.", "Of these, the runs added for the analysis of the Fermi level (methods run: r²SCAN) used 15 vCPU-minutes.", "A calculation may also rest on runs that weren't added for it."]}}